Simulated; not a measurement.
{"formula": "RuSn2", "space_group": "I4/mcm", "property": "relaxed structure and formation energy", "method": {"name": "r²SCAN", "program": "dft", "known_error": "On alloys and other crystals with few anions or none in our tests, it missed measured formation enthalpies by 0.05 eV per atom and volumes by 1.5% on average."}, "notes": ["A learned potential took the relaxation's first steps, and DFT finished it. No distortion of lower symmetry was looked for, except any that an order of spins or orbitals brings, so the crystal may be unstable against one.", "The values with spin–orbit coupling rest on a further run, with no atom moved. All the others leave it out.", "The hull is built from a list of measured and predicted phases of these elements, in the same method. Most of those were relaxed by a learned potential and then loosely by DFT, which in a few left the potential's cell as it was.", "In our tests the cohesive energies of 22 transition metals missed by 0.4 eV per atom on average, and a compound carries its elements' errors in proportion.", "The states at the Fermi level are averaged over about 0.1 eV.", "The formation energy is relative to hcp Ru and grey Sn.", "r²SCAN puts grey tin, the reference for Sn, about 0.1 eV per atom too far below white tin, the metal (against the real difference in Mehl et al., arXiv:2010.07168). So a metal's formation energy can be about 0.1 eV too high for each Sn atom, as our fit to measured intermetallics also finds, with a wide scatter. That changes its energy above the hull only where elemental Sn is a competing phase."], "values": {"formation_energy_eV_per_atom": -0.093, "energy_above_hull_meV_per_atom": 68, "cohesive_energy_eV_per_atom": 4.37, "band_gap_eV": 0.0, "states_at_fermi_level_per_eV_per_atom": 0.57, "unenhanced_sommerfeld_coefficient_mJ_per_K2_per_mol_of_atoms": 1.35, "density_g_per_cm3": 9.57, "volume_Å3_per_atom": 19.57, "magnetic_order": "none", "formation_energy_with_spin_orbit_eV_per_atom": -0.088, "band_gap_with_spin_orbit_eV": 0.0, "states_at_fermi_level_with_spin_orbit_per_eV_per_atom": 0.58, "dimensions_of_bonding": 3, "is_polar": false, "nearest_neighbours_Å": {"Ru–Sn": 2.79}, "neighbours": {"Ru": "8 Sn at 2.79 Å and 2 Ru at 2.89 Å", "Sn": "4 Ru at 2.79 Å and 11 Sn at 2.94 to 3.56 Å"}, "lowest_mixture_of_other_formulas": [{"formula": "Ru3Sn7", "space_group": "Im-3m", "share_of_atoms": 0.667, "formation_energy_eV_per_atom": -0.166, "structure_is_from": "the Materials Project"}, {"formula": "Ru2Sn3", "space_group": "P-4c2", "share_of_atoms": 0.333, "formation_energy_eV_per_atom": -0.151, "structure_is_from": "the Materials Project"}], "energy_above_that_mixture_meV_per_atom": 68}, "measured": ["Measured: volume 19.37 Å³/atom (diffraction)."], "structure": {"cell": {"a": 6.378, "c": 5.774}, "sites": [["Ru", "4a", 0, 0, 0.25], ["Sn", "8h", 0.1632, 0.6632, 0]], "relaxed_in": "r²SCAN", "before_relaxation": {"source": "a calculated one from the Materials Project", "space_group": "I4/mcm", "cell": {"a": 6.387, "c": 5.774}, "sites": [["Ru", "4a", 0, 0, 0.25], ["Sn", "8h", 0.1627, 0.6627, 0]]}}, "notes_on_the_results": {"notes": ["Learned potentials relaxed some other structures of this formula and put them higher, and DFT didn't calculate them. The nearest is in space group Cmce, and is estimated to lie about 65 meV per atom higher.", "The relaxed crystal is itself among the listed phases, one from the Materials Project, and the Materials Project or the COD lists a sample in its space group.", "No lower state came from starting with parallel or opposed spins."]}, "run_times": {"relaxation_and_ground_state": ["r²SCAN single point, 10 runs: from 5 s (6 atoms, 256 k-points, light settings) to 72 s (12 atoms, 128 k-points, spin-polarised, light settings) on 4 vCPUs, summing to 5.5 min.", "r²SCAN single point (12 atoms, 128 k-points, spin-polarised, light settings): 33 s on 16 vCPUs (AMD EPYC).", "r²SCAN relaxation (6 atoms, 7×7×7 k-mesh, 6 steps): 29 s on 4 vCPUs (Intel Xeon).", "r²SCAN single point with band energies (6 atoms, 360 k-points, bands at 163 k-points): 16 s on 4 vCPUs (AMD EPYC).", "r²SCAN single point with density of states (6 atoms, 192 k-points, 1,536-point k-mesh for the density of states): 12 s on 4 vCPUs (AMD EPYC).", "r²SCAN+SOC single point with density of states (6 atoms, 192 k-points, 1,536-point k-mesh for the density of states): 41 s on 16 vCPUs (AMD EPYC).", "Together these used 46 vCPU-minutes."]}}